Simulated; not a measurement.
{"formula": "Zr3TiRh2", "space_group": "P4mm", "property": "optical response and colour of a metal", "method": {"name": "r²SCAN", "program": "dft", "known_error": "In our tests on 21 metals, its reflectance near 633 nm missed the measured one by 4 percentage points in the median, but by 19 to 28 in copper, TiN and AuAl₂, and in an earlier test by 38 in VN."}, "notes": ["The spectrum is that of independent particles, without local fields or spin–orbit coupling. The free electrons' damping isn't calculated, but taken as 0.1 eV. The transitions between bands are smeared by 0.1 eV, and their lifetimes, which would smooth peaks and dips, are left out.", "A reflectance is a flat surface's at normal incidence, and the colour is that of its mirror reflection in daylight. They and ε are means over polarisations. The film is free-standing and has that mean ε, and the sunlight is AM1.5G. The sphere is far smaller than the wavelength, and a value for a range is a mean over photon energy.", "The lowest plasmon is taken as the first energy at which ε₁ rises through zero with an ε₂ under 2, or under 5 if that zero is sharp. The strongest peak of energy loss can lie far higher. Over 8 eV ε₁ often grazes zero, so the plasmon can be many eV wide, and another zero could have counted. Its energy hasn't been tested against measurement."], "structure": {"cell": {"a": 3.239, "c": 10.453}, "sites": [["Zr", "1a", 0, 0, 0], ["Zr", "1a", 0, 0, 0.3192], ["Zr", "1b", 0.5, 0.5, 0.5181], ["Ti", "1b", 0.5, 0.5, 0.8211], ["Rh", "1a", 0, 0, 0.6808], ["Rh", "1b", 0.5, 0.5, 0.159]], "relaxed_in": "r²SCAN", "starting_structure": "a calculated one from the Open Quantum Materials Database"}, "values": {"unscreened_plasma_energy_of_free_electrons_eV": 3.7, "least_unscreened_plasma_energy_over_polarisations_eV": 3.02, "polarisation_of_plasmon_and_onset": "across c", "lowest_plasmon_eV": 11.98, "interband_onset_eV": null, "reflectance_percent": {"450 nm": 55, "550 nm": 59, "633 nm": 61, "650 nm": 61}, "permittivity_at_633_nm": {"ε1": -1.5, "ε2": 31}, "interband_ε2": {"0.5 eV": 91, "0.75 eV": 55, "1 eV": 33, "1.25 eV": 33, "1.5 eV": 32, "2 eV": 30, "3 eV": 16, "5 eV": 11}, "plasmonic_quality_−ε1/ε2_at_633_nm": 0.05, "colour_CIELAB": {"L*": 82, "a*": 0, "b*": 4, "C*": 4}, "sunlight_absorbed_by_an_opaque_piece_percent": 39, "daylight_through_a_10_nm_film_percent": 17, "width_of_hyperbolic_range_eV": 0.0, "absorption_of_a_small_sphere_in_water_um2_per_um3": {"400 to 700 nm": 13, "700 to 1350 nm": 4.2}, "mean_interband_ε2_from_800_to_2500_nm": 46}, "ground_state": {"method": "r²SCAN", "program": "dft", "energy_above_hull_meV_per_atom": 51, "magnetic_order": "none"}, "notes_on_the_results": {"notes": ["The free electrons' plasma energy is 3.70 eV (4.0 across c and 3.0 along c). The plasmon is given for light polarised across c, where the crystal conducts best. That polarisation's ε₁ first rises through zero at 1.13 eV, but with an ε₂ of 32 that is too damped to count as a plasmon. The lowest zero that is sharp, or has little loss, is the plasmon at 11.98 eV.", "For light polarised across c, the ε₂ of the transitions between bands is already over 1 at 0.3 eV, the lowest energy that is looked at, so no onset is given. A clear window, in which it stays under 1 just above the plasmon, is looked for only where the plasmon lies under 5 eV.", "The absorption of a small sphere of it in water has no strong, clear peak between 0.5 and 5 eV, but rises to 48 μm² per μm³ by 5 eV. The sphere's plasmon needs ε₁ near −3.5 and a small ε₂.", "From 3.07 eV to 3.85 eV, ε₁ is negative for one polarisation and positive for another, and that is the widest of several such stretches. But to count as hyperbolic it has to be larger in size than ε₂ in both, and no such range is 0.05 eV wide. Within that stretch it comes nearest at 3.30 eV, where ε is −2.6 + 15i across c and 2.3 + 12i along c."]}, "run_times": {"this_property": ["r²SCAN single point with independent-particle optics (6 atoms, 588 k-points, 147-point k-mesh for the optics, 107 bands, k·p interpolation between the k-points): 41 s on 4 vCPUs (AMD EPYC)."]}}